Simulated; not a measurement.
{"formula": "Ca2ScWO6", "space_group": "C2/m", "property": "magnetic ground state among collinear orders", "method": {"name": "r²SCAN+U (U = 3 eV on W)", "program": "dft", "known_error": "On oxides and halides with a U in our tests, it told rightly whether a magnet has a net moment or is an antiferromagnet in 158 of 184, missed measured ordered moments by 0.3 μB on average, and gave an order to 10 of 11 that really have none. Its competing phases and elements may have used any of our builds. Put on one zero, their energies agreed within 0.13 meV per atom in nine of ten, but about one magnetic run in fifty ended in another state."}, "notes": ["The moments are spins alone, and a site's is that within a sphere whose radius is about 0.4 of its atom's shortest bond. That holds only a third to three quarters of a 4d or 5d ion's spin.", "The values with spin–orbit coupling rest on a further run, with no atom moved and the spins started along c. All the others leave it out.", "The gap in r²SCAN+U may be too narrow, but a U on Mo or W can also open a gap in a crystal that is really a metal.", "The magnetic orders were compared without spin–orbit coupling, which is strong on W, and can change which is lowest.", "A U can give moments to a compound with one d electron that really has none, as it does the metal SrVO₃, and VO₂, whose ions really pair."], "caution": "Some of these results are doubtful; see the notes after them.", "values": {"magnetic_order": "antiferromagnetic", "kind_of_order_is_decided_in_this_method": true, "net_moment_μB_per_formula_unit": 0.0, "site_moments_μB": {"W": [0.42, -0.42]}, "with_spin_orbit": {"sizes_of_spin_moments_μB": {"W": 0.41}}, "without_it_on_the_same_k_points": {"sizes_of_spin_moments_μB": {"W": 0.42}}, "list_of_orders": [{"order": "the ground state's order (spins opposed in half of the W–W pairs at 5.55 Å, all at 5.59 Å and all at 5.63 Å)", "energy_meV_per_magnetic_atom": -16.6}, {"order": "spins opposed in half of the W–W pairs at 5.55 Å, none at 5.59 Å and all at 5.63 Å", "energy_meV_per_magnetic_atom": -11.9}, {"order": "spins opposed in half of the W–W pairs at 5.55 Å, all at 5.59 Å and none at 5.63 Å", "energy_meV_per_magnetic_atom": -5.9}, {"order": "parallel spins", "energy_meV_per_magnetic_atom": 0}, {"order": "spins opposed in all of the W–W pairs at 5.55 Å, none at 5.59 Å and none at 5.63 Å", "energy_meV_per_magnetic_atom": 0.8}]}, "structure": {"cell": {"a": 9.564, "b": 5.631, "c": 5.593, "beta": 125.75}, "sites": [["Ca", "4i", 0.2492, 0, 0.7742], ["Sc", "2a", 0, 0, 0], ["W", "2d", 0, 0.5, 0.5], ["O", "4i", 0.2645, 0, 0.3686], ["O", "8j", 0.059, 0.254, 0.805]], "relaxed_in": "r²SCAN+U (U = 3 eV on W)", "starting_structure": "a calculated one from the Alexandria database"}, "ground_state": {"method": "r²SCAN+U", "program": "dft", "energy_above_hull_meV_per_atom": 34}, "notes_on_the_results": {"notes": ["By their coarse meshes of k-points, the list's energies can be several meV off.", "The lowest calculated mixture of competing phases rests on the fitted energy of W, with which that metal's compounds are usually off by 0.1 eV for each of its atoms, and seldom by over 0.3. Alloys and other metal-rich compounds of W are left out in r²SCAN+U, and one of them might lower the mixture.", "Spins are opposed in half of the W–W pairs at 5.55 Å and in all at 5.59 Å. The spins form alternating (1 1 −1) layers, 4.0 Å apart.", "This is the lowest state found from seven collinear starts. The list's distances and energies, per W, are from rougher runs with fewer k-points, on the structure relaxed from parallel spins. With the full k-points, and relaxed only where that promised a gain, this state lies 16.5 meV per W below parallel spins. Relaxing this order promised next to no gain, so its structure is the one to which the parallel start relaxed. The list leaves out the state without moments, which lies at +556.", "The electrons with a U may settle in several states, and this is the lowest that a search found in this cell."]}}